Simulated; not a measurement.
{"formula": "CaAsSe3", "space_group": "P2_1/c", "property": "spin–orbit splittings at the band edges", "method": {"name": "r²SCAN with spin–orbit coupling", "program": "dft", "known_error": "In our tests on 11 semiconductors with no atom heavier than tellurium, r²SCAN's split-off energies were typically 5% under the measured ones (in Carrier and Wei, arXiv:cond-mat/0403409), while its gaps are usually too narrow, and its spin splittings have had only one test against measurement (Sakano et al., arXiv:1205.3005)."}, "notes": ["The bands, and so the gap, were made self-consistent with spin–orbit coupling, with no atom moved.", "The crystal has an inversion, which with time reversal keeps every level twofold, so no band's spins are split.", "Coordinates of k are in the reciprocal axes of the conventional cell.", "The remaining notes are on the crystal's structure and ground state.", "The gap in r²SCAN+rVV10 is typically 20 to 30% too narrow, by our tests."], "values": {"r²SCAN_gap_without_the_coupling_eV": 1.75, "r²SCAN_gap_with_the_coupling_eV": 1.73, "valence_top_at": "near k = (0.25, 0, −0.17)", "conduction_bottom_at": "zone-boundary point k = (0.5, 0, 0)", "valence_spin_splitting_meV": 0, "valence_spin_splitting_coefficient_α_eV_Å": 0, "conduction_spin_splitting_meV": 0, "conduction_spin_splitting_coefficient_α_eV_Å": 0}, "structure": {"cell": {"a": 6.979, "b": 7.603, "c": 11.728, "beta": 123.74}, "sites": [["Ca", "4e", 0.2126, 0.1159, 0.2535], ["As", "4e", 0.1427, 0.6128, 0.0697], ["Se", "4e", 0.0978, 0.1782, 0.932], ["Se", "4e", 0.2845, 0.7116, 0.9442], ["Se", "4e", 0.41, 0.0214, 0.7753]], "relaxed_in": "r²SCAN+rVV10", "starting_structure": "a calculated one from the Alexandria database"}, "ground_state": {"method": "r²SCAN+rVV10", "program": "dft", "energy_above_hull_meV_per_atom": 69, "magnetic_order": "none"}, "notes_on_the_results": {"notes": ["Without the coupling, neither edge is a threefold level that lies clear of the other bands, so no split-off energy is given."]}, "run_times": {"this_property": ["r²SCAN single point (20 atoms, 24 k-points): 25 s on 4 vCPUs (Intel Xeon).", "r²SCAN single point (20 atoms, 72 k-points): 24 s on 16 vCPUs (Intel Xeon).", "r²SCAN single point with band energies, 4 runs (20 atoms, 24 k-points): from 18 s (bands at 17 k-points) to 40 s (bands at 67 k-points) on 16 vCPUs (Intel Xeon), summing to 2.1 min.", "r²SCAN+SOC single point with band energies (20 atoms, 24 k-points, with a search for the band edges over many further k-points): 42 s on 16 vCPUs (Intel Xeon).", "Together these used 53 vCPU-minutes."]}}